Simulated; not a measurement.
{"formula": "HgZn(SeCN)4", "space_group": "I-4", "property": "Bader charges", "method": {"name": "r²SCAN, with Bader's analysis of the density", "program": "our DFT code", "known_error": "In our tests on over 100 crystals, our DFT code's and VASP's mean charges of an element differed by 0.01 e in the median, and by about 0.3 e at most, in perchlorates, where our DFT code's match a calculation with all the electrons."}, "notes": ["A Bader charge is not an oxidation state: in a salt it's usually smaller, and in an alloy it also counts how the atoms share the space.", "Our own script averages the atoms' charges, and gives any maximum of the density on a bond between two like atoms of a non-metal or metalloid to those atoms.", "The values leave out spin–orbit coupling.", "The remaining notes are on the crystal's structure and ground state.", "The gap in r²SCAN is typically 20 to 30% too narrow, by our tests."], "values": {"mean_charges_e": {"Hg": 0.46, "Zn": 1.4, "C": 0.8, "N": -1.42, "Se": 0.15}, "mean_basin_volumes_Å3": {"Hg": 25.8, "Zn": 11.4, "C": 11.9, "N": 21.1, "Se": 34.9}}, "structure": {"cell": {"a": 11.3, "c": 4.882}, "sites": [["Hg", "2a", 0, 0, 0], ["Zn", "2c", 0, 0.5, 0.25], ["C", "8g", 0.0693, 0.2839, 0.8912], ["N", "8g", 0.0414, 0.3653, 0.0213], ["Se", "8g", 0.1152, 0.1601, 0.6865]], "relaxed_in": "r²SCAN", "starting_structure": "a measured one from the Crystallography Open Database"}, "ground_state": {"method": "r²SCAN", "program": "our DFT code", "energy_above_hull_meV_per_atom": 345, "magnetic_order": "none"}, "run_times": {"this_property": ["Our DFT code, r²SCAN single point with Bader charges (14 atoms, 160 k-points): 38 s on 4 vCPUs (AMD EPYC)."]}}